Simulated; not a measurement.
{"reaction": "SbCl2I → SbCl2 + I", "what": "Loss of I from dichloroiodoantimony as a radical, in the gas", "about": "Each species is calculated as one uncharged molecule in vacuum, in its lowest form found, whatever its form in a real solid, liquid or vapour. Molecules are chosen to fill series, and some have never been made.", "series": ["Loss of I from MCl2I as a radical, in the gas", "Loss of X from SbCl2X as a radical, in the gas", "Loss of I from SbIZ2 as a radical, in the gas"], "method": {"program": "The DFT code, in Gaussian basis sets, with all electrons and scalar relativity (X2C).", "structures": "Shapes, conformers and spins were searched with the learned potential OrbMol-v2. The lowest few of each spin were then relaxed in PBE0-D3(BJ), which also gave the harmonic vibrations. That used x2c-TZVPPall on C and H, and the energies' basis on other atoms.", "energies": "Single points on those structures, each with a search for lower electronic states, in x2c-TZVPPall (quadruple zeta from K on) with added diffuse functions, and with no counterpoise correction. Open shells are unrestricted, and so is a singlet where that lowers it. Each species has the spin that is lowest in ωB97M-V, which is the main method. ωB97M(2) is a double hybrid.", "CCSD(T)": "On restricted Hartree–Fock orbitals, in x2c-TZVPPall, plus MP2's change on going to x2c-QZVPPall with added diffuse functions. Hf to Hg instead have cc-pwCVTZ-PP and cc-pwCVQZ-PP, with core potentials. The valence is correlated, with any shells just under it, and the rest is frozen. It isn't extrapolated to a complete basis.", "thermal_terms": "An ideal gas at 1 bar, of rigid rotors with PBE0-D3(BJ)'s unscaled harmonic vibrations. The entropy of modes under about 100 cm⁻¹ is damped by Grimme's formula. Only one conformer counts, so entropies and free energies of floppy molecules are rough. All the methods share these terms, and the spin–orbit shift.", "charges_and_bond_orders": "Intrinsic charges and spin populations come from the DFT code's own form of intrinsic atomic orbitals, and bond orders are Wiberg–Mayer indices in similar orbitals.", "spin_orbit_coupling": "Its shift is that of self-consistent two-component PBE0, in a triple-zeta basis with spin–orbit core potentials on heavy atoms. A light degenerate radical has its first-order lowering instead, and a free F, Cl or Br atom has its hydride's shift plus that lowering (an atom's from the DFT code's built-in PBE atom)."}, "check_against_measurements": "On 36 measured main-group bond enthalpies (nearly all to H, halogens or alkyls, and none of them to Ga or In), ωB97M-V is off by a mean of 10 kJ/mol (3.1%), and passes the marks that were set beforehand. Its changes between like molecules are 18% off, and 40 of the 40 clear ones have the right sign. The other methods' mean errors are PBE0-D3(BJ) 4.7% on 39, r²SCAN-D4 5.4% on 39, ωB97M(2) 3.3%, CCSD(T) 3.3% on 38. Cases that the two ωB97M functionals were probably fitted to don't count for those.", "check_of_the_search": "Of 139 random reactions that were searched again, with 2.5 times the effort and other random starts, 0 of 263 species and 2 of 32 saddles came out over 4 kJ/mol lower. The largest fall in a barrier was 41 kJ/mol (13%). The reaction enthalpies moved by a mean of 0.1 kJ/mol (0.04%). That leaves out 1 whose repeat hadn't ended.", "products_less_reactants": {"enthalpy_at_298_K_kJ_per_mol": {"ωB97M-V": 194.0, "PBE0-D3(BJ)": 212.8, "r²SCAN-D4": 209.9, "ωB97M(2)": 210.2, "CCSD(T)": 205.8}, "agreement": "The 5 values agree on its sign. They span 19 kJ/mol, or 10% of ωB97M-V's.", "its_parts_kJ_per_mol": {"ωB97M-V electronic energy": 227.0, "spin–orbit shift": -31.4, "PBE0-D3(BJ) zero-point energy": -2.3, "heating to 298 K": 0.8}, "PBE0-D3(BJ)_entropy_at_298_K_J_per_mol_K": 125, "ωB97M-V_Gibbs_energy_at_1_bar_kJ_per_mol": {"298 K": 157, "500 K": 130, "700 K": 104}, "D3(BJ)_dispersion's_part_of_PBE0's_value_kJ_per_mol": 9.4}, "the_broken_bond_in_PBE0-D3(BJ)": {"ligand": "I", "distances_Å": {"Sb–I": 2.706}, "bond_order": 0.98, "relaxed_force_constant_N_per_m": 149, "ligand's_intrinsic_charge_e": -0.19, "ligand's_Bader_charge_e": -0.33, "electronic_energy_to_part_the_unrelaxed_fragments_kJ_per_mol": 245, "their_relaxation_afterwards_kJ_per_mol": {"the rest": 0, "the ligand": 0}}, "ceilings_on_the_rate": {"method": "A rough ceiling, as no path was searched: the equilibrium constant, times the rate at which the two products would rejoin if every collision of hard spheres 5 Å across did so, and at most kT/h. A barrier to rejoining, a change of spin or the need to line up makes the real rate lower, perhaps by powers of ten. It's the forward rate alone, in the high-pressure limit, so a small molecule at a reactor's pressure can be far slower, and a surface far faster. The rates aren't checked against measurements, and an error of 10 kJ/mol changes one 8-fold at 300 °C. The methods share their entropies, whose error can be tenfold too, and isn't in the spread.", "200 °C": {"log10_of_the_rate_per_s": {"ωB97M-V": -5.1, "PBE0-D3(BJ)": -7.2, "r²SCAN-D4": -6.9, "ωB97M(2)": -6.9, "CCSD(T)": -6.4}, "spread_across_methods_in_powers_of_ten": 2.1, "in_ωB97M-V": {"set_by": "the products' parting", "ΔH_kJ_per_mol": 193, "log10_of_the_prefactor_of_exp(−ΔH/RT)_per_s": 16.2}}, "300 °C": {"log10_of_the_rate_per_s": {"ωB97M-V": -1.4, "PBE0-D3(BJ)": -3.1, "r²SCAN-D4": -2.9, "ωB97M(2)": -2.9, "CCSD(T)": -2.5}, "spread_across_methods_in_powers_of_ten": 1.7, "in_ωB97M-V": {"set_by": "the products' parting", "ΔH_kJ_per_mol": 193, "log10_of_the_prefactor_of_exp(−ΔH/RT)_per_s": 16.2}}, "400 °C": {"log10_of_the_rate_per_s": {"ωB97M-V": 1.2, "PBE0-D3(BJ)": -0.3, "r²SCAN-D4": 0.0, "ωB97M(2)": 0.0, "CCSD(T)": 0.3}, "spread_across_methods_in_powers_of_ten": 1.5, "in_ωB97M-V": {"set_by": "the products' parting", "ΔH_kJ_per_mol": 193, "log10_of_the_prefactor_of_exp(−ΔH/RT)_per_s": 16.2}}}, "species": [{"species": "SbCl2I", "name": "dichloroiodoantimony", "formula": "Cl2ISb", "spin": "singlet", "starts_relaxed": {"by the learned potential": 16, "by DFT, until clearly higher": 3}, "in_PBE0-D3(BJ)": {"bonds_to_the_centre": [{"ligand": "Cl", "count": 2, "distances_Å": {"Sb–Cl": 2.34}, "bond_order": 0.86, "relaxed_force_constant_N_per_m": 212, "ligand's_intrinsic_charge_e": -0.36}, {"ligand": "I", "count": 1, "distances_Å": {"Sb–I": 2.706}, "bond_order": 0.98, "relaxed_force_constant_N_per_m": 149, "ligand's_intrinsic_charge_e": -0.19}], "angles_degrees": {"Cl–Sb–Cl": [97], "Cl–Sb–I": [98]}, "centre's_charge_e": {"intrinsic": 0.91, "Bader": 1.41}, "dipole_moment_D": 2.2, "highest_filled_level_eV": -7.95, "orbital_gap_eV": 5.6, "zero_point_energy_kJ_per_mol": 7.5, "entropy_at_298_K_J_per_mol_K": 365, "strongest_harmonic_infrared_bands_[cm⁻¹,km/mol]": [[101, 1], [132, 2], [206, 28], [356, 72], [370, 46]], "atoms_Å": "Sb 0.000 0.000 0.000; Cl 1.941 -1.124 -0.665; Cl 0.990 2.078 0.418; I -0.126 -0.902 2.548"}}, {"species": "SbCl2", "name": "antimony dichloride", "formula": "Cl2Sb", "spin": "doublet", "⟨S²⟩_in_ωB97M-V": 0.754, "starts_relaxed": {"by the learned potential": 8, "by DFT, until clearly higher": 3}, "in_PBE0-D3(BJ)": {"bonds_to_the_centre": [{"ligand": "Cl", "count": 2, "distances_Å": {"Sb–Cl": 2.336}, "bond_order": 0.94, "relaxed_force_constant_N_per_m": 220, "ligand's_intrinsic_charge_e": -0.35}], "angles_degrees": {"Cl–Sb–Cl": [98]}, "centre's_charge_e": {"intrinsic": 0.7, "Bader": 1.08}, "centre's_intrinsic_spin_population": 0.9, "dipole_moment_D": 2.43, "highest_filled_level_eV": -6.36, "orbital_gap_eV": 3.0, "zero_point_energy_kJ_per_mol": 5.2, "entropy_at_298_K_J_per_mol_K": 310, "strongest_harmonic_infrared_bands_[cm⁻¹,km/mol]": [[126, 2], [361, 79], [379, 32]], "atoms_Å": "Sb 0.000 0.000 0.000; Cl 1.176 -1.853 0.801; Cl -2.117 -0.566 0.812"}}, {"species": "I", "name": "iodine atom", "formula": "I", "smiles": "[I]", "spin": "doublet", "⟨S²⟩_in_ωB97M-V": 0.753}], "run_times": ["search over shapes, conformers and spins, with the learned potential OrbMol-v2, 2 runs (3 to 4 atoms): 14 to 16 s each on 4 vCPUs (AMD EPYC, Intel Xeon).", "PBE0-D3(BJ) relaxations and vibrations, in the DFT code, 3 runs (1 to 4 atoms): 6 to 348 s each on 4 vCPUs (AMD EPYC).", "single points in four functionals, with PBE0's charges and bond orders, in the DFT code, 3 runs (1 to 4 atoms): 7 to 95 s each on 4 vCPUs (AMD EPYC).", "PBE0 single points without and with spin–orbit coupling, in the DFT code, 3 runs (1 to 4 atoms): 4 to 18 s each on 4 vCPUs (AMD EPYC).", "CCSD(T) in a triple-zeta basis, and MP2 in a quadruple-zeta one, in the DFT code, 2 runs (3 to 4 atoms): 17 to 30 s each on 8 vCPUs (AMD EPYC).", "CCSD(T) in a triple-zeta basis, and MP2 in a quadruple-zeta one, in the DFT code (1 atoms): 5 s on 4 vCPUs (AMD EPYC).", "PBE0-D3(BJ) single points of the two unrelaxed fragments, in the DFT code (3 atoms): 9 s on 4 vCPUs (AMD EPYC)."]}